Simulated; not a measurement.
{"formula": "C4H8Cl3MnN", "space_group": "Cmc2_1", "property": "effective masses", "method": {"name": "r²SCAN+rVV10 without spin–orbit coupling or phonons, as the bare bands' conductivity masses, averaged over each edge's carriers at 300 K", "program": "The DFT code and BoltzTraP2 26.3.1", "known_error": "We have no test on magnets or on bands as narrow as its electrons' and holes', whose masses depend strongly on the functional, and whose real carriers often hop as small polarons."}, "notes": ["A carrier's mass is the harmonic mean over directions.", "The distance to the next band is the least at one k-point, among the states within 0.1 eV of the edge.", "The moments are held in their order, which a real crystal may have lost at 300 K. Another order, even of nearly the same energy, can halve or double a heavy mass.", "Values are capped at 50 mₑ. A heavier mass is only rough, and the interpolation's noise can make it far too light.", "Coordinates of k are in the reciprocal axes of the conventional cell.", "The remaining notes are on the crystal's structure and ground state.", "Without a U, the gap in r²SCAN+rVV10 of a compound with moments on an open d shell can be several times too narrow.", "r²SCAN+rVV10 can choose the wrong magnetic order, or give one to a crystal that really has none."], "caution": "Some of these results are doubtful; see the notes after them.", "structure": {"cell": {"a": 7.175, "b": 17.257, "c": 6.404}, "sites": [["N", "4a", 0, 0.1222, -0.0084], ["H", "4a", 0, 0.2449, 0.4052], ["H", "4a", 0, 0.3175, 0.0511], ["H", "8b", 0.1232, 0.1039, 0.2892], ["H", "8b", 0.1139, 0.0912, 0.9432], ["H", "8b", 0.1237, 0.2065, 0.7907], ["Mn", "4a", 0, 0.4981, 0.8763], ["C", "4a", 0, 0.1321, 0.2258], ["C", "4a", 0, 0.2015, 0.8894], ["C", "4a", 0, 0.2178, 0.2527], ["C", "4a", 0, 0.2553, 0.0715], ["Cl", "4a", 0, 0.3841, 0.6212], ["Cl", "8b", 0.2398, 0.4479, 0.1317]], "relaxed_in": "r²SCAN+rVV10", "starting_structure": "a measured one from the Crystallography Open Database"}, "values": {"electron_mass_mₑ": 18, "electron_masses_by_direction_mₑ": {"along a": 6.9, "along c": "over 50", "along b": "over 50"}, "electron_density_of_states_mass_mₑ": 12, "effective_density_of_conduction_states_at_300_K_per_cm3": 1.1e+21, "conduction_bottom_at": "zone-boundary point k = (0, 1, 0.5)", "distance_to_the_next_conduction_band_of_its_spin_eV": 0.0, "hole_mass_mₑ": 4.6, "hole_masses_by_direction_mₑ": {"along a": 1.8, "along c": 12, "along b": "over 50"}, "hole_density_of_states_mass_mₑ": 6.5, "effective_density_of_valence_states_at_300_K_per_cm3": 4.2e+20, "valence_top_at": "zone-boundary point k = (0, 1, 0)", "distance_to_the_next_valence_band_of_its_spin_eV": 0.07}, "ground_state": {"method": "r²SCAN+rVV10", "program": "dft", "energy_above_hull_meV_per_atom": 133, "magnetic_order": "antiferromagnetic"}, "notes_on_the_results": {"notes": ["Electrons, whose edge lies at the zone-boundary point k = (0, 1, 0.5): 6.91 mₑ along a, 59 along c and 430 along b, with a harmonic mean of 18.3. Their density-of-states mass, with all bands and valleys, is 12.1 mₑ. At the edge's own wavevector, the next band of its spin lies 0.10 eV higher. Among the states within 0.1 eV of the edge, that vertical distance falls to zero.", "Holes, whose edge lies at the zone-boundary point k = (0, 1, 0): 1.75 mₑ along a, 11.5 along c and 1500 along b, with a harmonic mean of 4.56. Their density-of-states mass, with all bands and valleys, is 6.53 mₑ. At the edge's own wavevector, the next band of its spin lies 0.18 eV lower. Among the states within 0.1 eV of the edge, that vertical distance falls to about 0.07 eV.", "HSE06 puts the conduction bottom at zone-boundary point k = (0, 1, 0), so the electrons' masses may differ from these."]}, "run_times": {"this_property": ["r²SCAN+rVV10 single point with band energies, 5 runs (34 atoms, 120 k-points, spin-polarised): from 31 s (bands at 1 k-point) to 1.7 min (bands at 320 k-points) on 16 vCPUs (AMD EPYC), summing to 5.8 min.", "BoltzTraP2, band interpolation and Boltzmann transport (34 atoms, 10 bands, 187 irreducible k-points): 6 s on 4 vCPUs (AMD EPYC).", "Together these used 93 vCPU-minutes."]}}